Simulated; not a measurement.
{"formula": "Rb3PaPo4", "space_group": "Cmmm", "property": "electric field gradients and quadrupole couplings", "method": {"name": "r²SCAN+rVV10", "program": "dft", "known_error": "In our tests on 74 crystals, 83 quadrupole couplings of various elements lay typically 10% from the measured ones, and within 25% four times in five, though small ones can be far off."}, "notes": ["The gradients are for atoms at rest. Vzz is the tensor's principal value of largest size. A coupling is the size of eQVzz/h, for the isotope's tabulated quadrupole moment Q (Stone, IAEA, INDC(NDS)-0833, 2021). A site's number counts its element's sites in the structure's order.", "Spin–orbit coupling is left out, which can move the gradients at and beside Pa and Po. In our tests it moved some heavy elements' by next to nothing, and Bi's in Bi₂Se₃ by over half.", "We haven't compared a gradient at Po1 and Po2 with measurement, so the known error doesn't cover it.", "The remaining notes are on the crystal's structure and ground state.", "Nearly all the compounds of Po from which the hull is built are copies of like elements' compounds, so a missing competing phase is likelier than usual.", "Few compounds of Pa have been made, so a missing competing phase is likelier than usual.", "The ground state's two gaps alone don't show whether spin–orbit coupling has inverted the bands.", "Without spin–orbit coupling, the gap in r²SCAN+rVV10 of a compound of Pb, Bi or Po can be far wider than the real one, as it is in PbTe and Bi₂Te₃.", "With spin–orbit coupling a gap in r²SCAN+rVV10 is usually too narrow, unless the bands are inverted, so it needn't be nearer the real one than the gap without."], "caution": "Some of these results are doubtful; see the notes after them.", "structure": {"cell": {"a": 10.49, "b": 14.225, "c": 4.774}, "sites": [["Rb", "2a", 0, 0, 0], ["Rb", "4f", 0.25, 0.25, 0.5], ["Pa", "2b", 0.5, 0, 0], ["Po", "4h", 0.2993, 0, 0.5], ["Po", "4i", 0, 0.2885, 0]], "relaxed_in": "r²SCAN+rVV10", "starting_structure": "a guess, made by putting other elements into another crystal's structure, with its cell estimated from like compounds, by learned potentials and a fit to DFT's volumes"}, "values": {"sites": {"Rb1": {"Vzz_1e21_V_per_m2": 1.75, "asymmetry": 0.8, "Vzz_axis": "along c", "isotope": "87Rb", "quadrupole_coupling_size_MHz": 5.63, "highest_NQR_line_MHz": 3.1}, "Rb2": {"Vzz_1e21_V_per_m2": -2.59, "asymmetry": 0.56, "Vzz_axis": "at 47° to its shortest bond (to Po)", "isotope": "87Rb", "quadrupole_coupling_size_MHz": 8.37, "highest_NQR_line_MHz": 4.4}, "Pa": {"Vzz_1e21_V_per_m2": null}, "Po1": {"Vzz_1e21_V_per_m2": -30.1, "asymmetry": 0.06}, "Po2": {"Vzz_1e21_V_per_m2": -6.65, "asymmetry": 0.95}}}, "ground_state": {"method": "r²SCAN+rVV10", "program": "dft", "energy_above_hull_meV_per_atom": 33, "magnetic_order": "none"}, "notes_on_the_results": {"notes": ["In 10²¹ V/m², Vzz comes out as −27.7 (asymmetry 0.53) at Pa. That isn't given as a value, since the f shell may be partly filled, and this calculation can't be relied on for which of its orbitals are filled.", "Where the asymmetry is near 1, Vzz's sign and axis say little."]}, "run_times": {"this_property": ["r²SCAN+rVV10 single point with electric field gradients (8 atoms, 120 k-points): 41 s on 4 vCPUs (Intel Xeon)."]}}